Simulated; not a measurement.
{"material": "amorphous Ta₀.₇Y₀.₃O₁.₆N₀.₄ on GaN", "family": "amorphous insulators on GaN and silicon carbide", "design": {"channel": "GaN", "host": "Ta", "guest": "Y", "share": 0.3, "nitrogen": 0.2}, "what": "one periodic stack of amorphous Ta₀.₇Y₀.₃O₁.₆N₀.₄ and GaN(0001), with two interfaces", "formula": "Ga120Ta25Y11H18N136O64", "method": "Quenched from the melt with the learned potential PET-MAD, and partly relaxed in r²SCAN with the channel's inner planes held. The barriers use this stack's line-up, HSE06 edges for the channel, and dielectric-dependent PBE0 edges for the vibrating glass. The channel is two mirrored halves, whose backs are capped with hydrogen and face each other across a gap.", "check_against_measurements": {"summary": "Barriers for holes were compared with 18 photoemission values from three groups, mostly of simple oxides on GaN. A change of insulator within one group's values was 0.63 eV off, against 1.03 eV for predicting no change, but among the metal oxides alone it was hardly better than predicting no change. Barriers for electrons failed the same check (1.6 eV off, no better than no change), and oxynitrides, the interface's own dipole and the other properties are unchecked.", "properties": {"barrier for holes": {"bar": "missed, with an error in a change of 0.63 eV, where 0.5 was allowed and predicting no change gives 1.03", "least_change_taken_as_resolved": "0.65 eV"}}, "failed": {"barrier for electrons": "an error in a change of 1.63 eV, against a bar of 0.50 and 1.60 for predicting no change"}}, "known_limit": "Against 12 measured cases on GaN and SiC, ten of this method's conduction edges were within about 0.8 eV, as often high as low. MgO's was about 3 eV too low, and that of an oxide of Al and Ti 1.5 eV too high. So a change in the barrier for electrons between insulators was no better than predicting none.", "caveats": ["By our own rule, a cell is partly crystallised if its cations' strongest Bragg peak is over half a perfect crystal's. Glassy ones have 0.15 to 0.4 of it, and some lie between.", "The hybrid's gaps of these glasses can miss those of real films by about 2 eV either way. Silica's is 9.9 eV against a measured 8.9 (Afanas'ev and Stesmans, 2000), and MgO's barriers on GaN are 2.3 eV for holes and 0.1 for electrons, against a measured 1.2 and 2.8 (Supardan and colleagues, 2019)."], "against_photoemission": "This very pair wasn't compared. In the check's Ta₂O₅ on GaN, the insulator's conduction edge over the channel's valence edge is 0.78 eV above one group's measured value, and the barrier for holes is 0.44 eV above one group's measured value. Nitrogen moves the valence edge, and this design may miss by another amount.", "quench_ps": 13.8, "partly_crystallised": false, "strongest_bragg_peak_of_the_cations": 0.197, "barriers_ev": {"electrons": 0.99, "holes": 0.331}, "r2scan_gap_at_one_k_point_ev": 2.172, "largest_force_left_ev_angstrom": 0.377, "structure_from_learned_potential": {"lattice_angstrom": [[9.567, 5.524, 0.0], [-9.567, 5.524, 0.0], [0.0, 0.0, 47.156]], "sites_fractional": [["Ga", 0.0053, 0.5046, 0.5949], ["Ga", 0.1676, 0.8405, 0.5933], ["Ga", 0.9995, 0.0048, 0.5951], ["Ga", 0.1665, 0.3351, 0.5928], ["Ga", 0.3371, 0.673, 0.5962], ["Ga", 0.3367, 0.1702, 0.5956], ["Ga", 0.4943, 0.4996, 0.5976], ["Ga", 0.6684, 0.8376, 0.5932], ["Ga", 0.502, 0.0033, 0.5944], ["Ga", 0.6758, 0.3434, 0.5945], ["Ga", 0.8379, 0.6731, 0.5927], ["Ga", 0.8365, 0.1747, 0.5941], ["N", 0.1709, 0.6736, 0.5822], ["N", 0.3366, 0.0048, 0.5808], ["N", 0.1696, 0.1671, 0.5811], ["N", 0.3345, 0.5054, 0.5817], ["N", 0.5015, 0.8373, 0.5811], ["N", 0.5038, 0.3386, 0.5825], ["N", 0.664, 0.6654, 0.5826], ["N", 0.8346, 0.0056, 0.5808], ["N", 0.6679, 0.1719, 0.5819], ["N", 0.8401, 0.5065, 0.5801], ["N", 0.0022, 0.8416, 0.58], ["N", 0.0023, 0.3396, 0.5801], ["Ga", 0.1673, 0.6672, 0.5403], ["Ga", 0.3339, 0.0011, 0.5397], ["Ga", 0.1672, 0.166, 0.5399], ["Ga", 0.3342, 0.5013, 0.5402], ["Ga", 0.4995, 0.8335, 0.5398], ["Ga", 0.5005, 0.3343, 0.5406], ["Ga", 0.6654, 0.6655, 0.5403], ["Ga", 0.834, 0.0009, 0.5396], ["Ga", 0.6668, 0.1673, 0.54], ["Ga", 0.8345, 0.5005, 0.5394], ["Ga", 0.0005, 0.8349, 0.5392], ["Ga", 0.0002, 0.3344, 0.5393], ["N", 0.0, 0.5, 0.5263], ["N", 0.1667, 0.8333, 0.5263], ["N", 0.0, 0.0, 0.5263], ["N", 0.1667, 0.3333, 0.5263], ["N", 0.3333, 0.6667, 0.5263], ["N", 0.3333, 0.1667, 0.5263], ["N", 0.5, 0.5, 0.5263], ["N", 0.6667, 0.8333, 0.5263], ["N", 0.5, 0.0, 0.5263], ["N", 0.6667, 0.3333, 0.5263], ["N", 0.8333, 0.6667, 0.5263], ["N", 0.8333, 0.1667, 0.5263], ["Ga", 0.0, 0.5, 0.4848], ["Ga", 0.1667, 0.8333, 0.4848], ["Ga", 0.0, 0.0, 0.4848], ["Ga", 0.1667, 0.3333, 0.4848], ["Ga", 0.3333, 0.6667, 0.4848], ["Ga", 0.3333, 0.1667, 0.4848], ["Ga", 0.5, 0.5, 0.4848], ["Ga", 0.6667, 0.8333, 0.4848], ["Ga", 0.5, 0.0, 0.4848], ["Ga", 0.6667, 0.3333, 0.4848], ["Ga", 0.8333, 0.6667, 0.4848], ["Ga", 0.8333, 0.1667, 0.4848], ["N", 0.1667, 0.6667, 0.4713], ["N", 0.3333, 1.0, 0.4713], ["N", 0.1667, 0.1667, 0.4713], ["N", 0.3333, 0.5, 0.4713], ["N", 0.5, 0.8333, 0.4713], ["N", 0.5, 0.3333, 0.4713], ["N", 0.6667, 0.6667, 0.4713], ["N", 0.8333, 1.0, 0.4713], ["N", 0.6667, 0.1667, 0.4713], ["N", 0.8333, 0.5, 0.4713], ["N", 0.0, 0.8333, 0.4713], ["N", 1.0, 0.3333, 0.4713], ["Ga", 0.1667, 0.6667, 0.4298], ["Ga", 0.3333, 1.0, 0.4298], ["Ga", 0.1667, 0.1667, 0.4298], ["Ga", 0.3333, 0.5, 0.4298], ["Ga", 0.5, 0.8333, 0.4298], ["Ga", 0.5, 0.3333, 0.4298], ["Ga", 0.6667, 0.6667, 0.4298], ["Ga", 0.8333, 1.0, 0.4298], ["Ga", 0.6667, 0.1667, 0.4298], ["Ga", 0.8333, 0.5, 0.4298], ["Ga", 0.0, 0.8333, 0.4298], ["Ga", 1.0, 0.3333, 0.4298], ["N", 0.0, 0.5, 0.4162], ["N", 0.1667, 0.8333, 0.4162], ["N", 0.0, 0.0, 0.4162], ["N", 0.1667, 0.3333, 0.4162], ["N", 0.3333, 0.6667, 0.4162], ["N", 0.3333, 0.1667, 0.4162], ["N", 0.5, 0.5, 0.4162], ["N", 0.6667, 0.8333, 0.4162], ["N", 0.5, 0.0, 0.4162], ["N", 0.6667, 0.3333, 0.4162], ["N", 0.8333, 0.6667, 0.4162], ["N", 0.8333, 0.1667, 0.4162], ["Ga", 0.0, 0.5, 0.3747], ["Ga", 0.1667, 0.8333, 0.3747], ["Ga", 0.0, 0.0, 0.3747], ["Ga", 0.1667, 0.3333, 0.3747], ["Ga", 0.3333, 0.6667, 0.3747], ["Ga", 0.3333, 0.1667, 0.3747], ["Ga", 0.5, 0.5, 0.3747], ["Ga", 0.6667, 0.8333, 0.3747], ["Ga", 0.5, 0.0, 0.3747], ["Ga", 0.6667, 0.3333, 0.3747], ["Ga", 0.8333, 0.6667, 0.3747], ["Ga", 0.8333, 0.1667, 0.3747], ["N", 0.1667, 0.6667, 0.3611], ["N", 0.3333, 1.0, 0.3611], ["N", 0.1667, 0.1667, 0.3611], ["N", 0.3333, 0.5, 0.3611], ["N", 0.5, 0.8333, 0.3611], ["N", 0.5, 0.3333, 0.3611], ["N", 0.6667, 0.6667, 0.3611], ["N", 0.8333, 1.0, 0.3611], ["N", 0.6667, 0.1667, 0.3611], ["N", 0.8333, 0.5, 0.3611], ["N", 0.0, 0.8333, 0.3611], ["N", 1.0, 0.3333, 0.3611], ["H", 0.3333, 1.0, 0.3395], ["H", 0.1667, 0.1667, 0.3395], ["H", 0.3333, 0.5, 0.3395], ["H", 0.5, 0.8333, 0.3395], ["H", 0.6667, 0.6667, 0.3395], ["H", 0.6667, 0.1667, 0.3395], ["H", 0.8333, 0.5, 0.3395], ["H", 0.0, 0.8333, 0.3395], ["H", 1.0, 0.3333, 0.3395], ["Ga", 0.0025, 0.504, 0.0025], ["Ga", 0.166, 0.8345, 0.0029], ["Ga", 0.0012, 0.0024, 0.0035], ["Ga", 0.1685, 0.3336, 0.0004], ["Ga", 0.3309, 0.6673, 0.0012], ["Ga", 0.3325, 0.1666, 0.002], ["Ga", 0.4983, 0.4992, 0.9987], ["Ga", 0.664, 0.8316, 0.9965], ["Ga", 0.4979, 0.9988, 0.0012], ["Ga", 0.6679, 0.3318, 0.9979], ["Ga", 0.8319, 0.6666, 0.0002], ["Ga", 0.8329, 0.1697, 0.9984], ["N", 0.1661, 0.6686, 0.0153], ["N", 0.3325, 0.0008, 0.0151], ["N", 0.1679, 0.168, 0.0151], ["N", 0.3328, 0.4998, 0.014], ["N", 0.5025, 0.8347, 0.0136], ["N", 0.5031, 0.3346, 0.0132], ["N", 0.6659, 0.6674, 0.0125], ["N", 0.8295, 0.0003, 0.012], ["N", 0.6674, 0.1671, 0.0133], ["N", 0.8304, 0.4996, 0.0133], ["N", 0.9958, 0.8315, 0.0148], ["N", 0.0007, 0.3337, 0.0133], ["Ga", 0.1671, 0.6668, 0.056], ["Ga", 0.3337, 0.0004, 0.0559], ["Ga", 0.1675, 0.1675, 0.056], ["Ga", 0.3336, 0.4998, 0.055], ["Ga", 0.5011, 0.8337, 0.0548], ["Ga", 0.5014, 0.3344, 0.0546], ["Ga", 0.6663, 0.6672, 0.0543], ["Ga", 0.8311, 0.9996, 0.0544], ["Ga", 0.6672, 0.1673, 0.0547], ["Ga", 0.832, 0.4997, 0.055], ["Ga", 0.999, 0.8323, 0.0558], ["Ga", 0.0001, 0.3326, 0.0549], ["N", 0.0, 0.5, 0.0686], ["N", 0.1667, 0.8333, 0.0686], ["N", 0.0, 0.0, 0.0686], ["N", 0.1667, 0.3333, 0.0686], ["N", 0.3333, 0.6667, 0.0686], ["N", 0.3333, 0.1667, 0.0686], ["N", 0.5, 0.5, 0.0686], ["N", 0.6667, 0.8333, 0.0686], ["N", 0.5, 0.0, 0.0686], ["N", 0.6667, 0.3333, 0.0686], ["N", 0.8333, 0.6667, 0.0686], ["N", 0.8333, 0.1667, 0.0686], ["Ga", 0.0, 0.5, 0.1102], ["Ga", 0.1667, 0.8333, 0.1102], ["Ga", 0.0, 0.0, 0.1102], ["Ga", 0.1667, 0.3333, 0.1102], ["Ga", 0.3333, 0.6667, 0.1102], ["Ga", 0.3333, 0.1667, 0.1102], ["Ga", 0.5, 0.5, 0.1102], ["Ga", 0.6667, 0.8333, 0.1102], ["Ga", 0.5, 0.0, 0.1102], ["Ga", 0.6667, 0.3333, 0.1102], ["Ga", 0.8333, 0.6667, 0.1102], ["Ga", 0.8333, 0.1667, 0.1102], ["N", 0.1667, 0.6667, 0.1237], ["N", 0.3333, 1.0, 0.1237], ["N", 0.1667, 0.1667, 0.1237], ["N", 0.3333, 0.5, 0.1237], ["N", 0.5, 0.8333, 0.1237], ["N", 0.5, 0.3333, 0.1237], ["N", 0.6667, 0.6667, 0.1237], ["N", 0.8333, 1.0, 0.1237], ["N", 0.6667, 0.1667, 0.1237], ["N", 0.8333, 0.5, 0.1237], ["N", 0.0, 0.8333, 0.1237], ["N", 1.0, 0.3333, 0.1237], ["Ga", 0.1667, 0.6667, 0.1652], ["Ga", 0.3333, 1.0, 0.1652], ["Ga", 0.1667, 0.1667, 0.1652], ["Ga", 0.3333, 0.5, 0.1652], ["Ga", 0.5, 0.8333, 0.1652], ["Ga", 0.5, 0.3333, 0.1652], ["Ga", 0.6667, 0.6667, 0.1652], ["Ga", 0.8333, 1.0, 0.1652], ["Ga", 0.6667, 0.1667, 0.1652], ["Ga", 0.8333, 0.5, 0.1652], ["Ga", 0.0, 0.8333, 0.1652], ["Ga", 1.0, 0.3333, 0.1652], ["N", 0.0, 0.5, 0.1788], ["N", 0.1667, 0.8333, 0.1788], ["N", 0.0, 0.0, 0.1788], ["N", 0.1667, 0.3333, 0.1788], ["N", 0.3333, 0.6667, 0.1788], ["N", 0.3333, 0.1667, 0.1788], ["N", 0.5, 0.5, 0.1788], ["N", 0.6667, 0.8333, 0.1788], ["N", 0.5, 0.0, 0.1788], ["N", 0.6667, 0.3333, 0.1788], ["N", 0.8333, 0.6667, 0.1788], ["N", 0.8333, 0.1667, 0.1788], ["Ga", 0.0, 0.5, 0.2203], ["Ga", 0.1667, 0.8333, 0.2203], ["Ga", 0.0, 0.0, 0.2203], ["Ga", 0.1667, 0.3333, 0.2203], ["Ga", 0.3333, 0.6667, 0.2203], ["Ga", 0.3333, 0.1667, 0.2203], ["Ga", 0.5, 0.5, 0.2203], ["Ga", 0.6667, 0.8333, 0.2203], ["Ga", 0.5, 0.0, 0.2203], ["Ga", 0.6667, 0.3333, 0.2203], ["Ga", 0.8333, 0.6667, 0.2203], ["Ga", 0.8333, 0.1667, 0.2203], ["N", 0.1667, 0.6667, 0.2339], ["N", 0.3333, 1.0, 0.2339], ["N", 0.1667, 0.1667, 0.2339], ["N", 0.3333, 0.5, 0.2339], ["N", 0.5, 0.8333, 0.2339], ["N", 0.5, 0.3333, 0.2339], ["N", 0.6667, 0.6667, 0.2339], ["N", 0.8333, 1.0, 0.2339], ["N", 0.6667, 0.1667, 0.2339], ["N", 0.8333, 0.5, 0.2339], ["N", 0.0, 0.8333, 0.2339], ["N", 1.0, 0.3333, 0.2339], ["H", 0.3333, 1.0, 0.2555], ["H", 0.1667, 0.1667, 0.2555], ["H", 0.3333, 0.5, 0.2555], ["H", 0.5, 0.8333, 0.2555], ["H", 0.6667, 0.6667, 0.2555], ["H", 0.6667, 0.1667, 0.2555], ["H", 0.8333, 0.5, 0.2555], ["H", 0.0, 0.8333, 0.2555], ["H", 1.0, 0.3333, 0.2555], ["Y", 0.5391, 0.0986, 0.7306], ["O", 0.6182, 0.6248, 0.8305], ["O", 0.0503, 0.2255, 0.8084], ["O", 0.2956, 0.3821, 0.7424], ["Ta", 0.8388, 0.403, 0.7458], ["Ta", 0.7375, 0.5695, 0.8001], ["N", 0.612, 0.6432, 0.8982], ["O", 0.4742, 0.0131, 0.9629], ["Y", 0.2417, 0.1615, 0.7151], ["N", 0.9794, 0.0002, 0.637], ["O", 0.1845, 0.6437, 0.9068], ["N", 0.1467, 0.3032, 0.6317], ["O", 0.3627, 0.17, 0.635], ["O", 0.7377, 0.2822, 0.7171], ["Ta", 0.9178, 0.1552, 0.8532], ["O", 0.2556, 0.1411, 0.8457], ["O", 0.2249, 0.5159, 0.6785], ["O", 0.5609, 0.925, 0.7434], ["O", 0.715, 0.3901, 0.6333], ["Ta", 0.4596, 0.6593, 0.9406], ["O", 0.6245, 0.8373, 0.8591], ["O", 0.8373, 0.0002, 0.7778], ["N", 0.9641, 0.0114, 0.8454], ["N", 0.0943, 0.326, 0.8606], ["Y", 0.1232, 0.0053, 0.8799], ["N", 0.3207, 0.4854, 0.9156], ["N", 0.1112, 0.2509, 0.6866], ["Ta", 0.0179, 0.8669, 0.6564], ["O", 0.482, 0.9967, 0.6337], ["Ta", 0.9578, 0.9297, 0.7615], ["Y", 0.7021, 0.8847, 0.9051], ["O", 0.115, 0.857, 0.9126], ["O", 0.3522, 0.6859, 0.6352], ["O", 0.7643, 0.0734, 0.8242], ["N", 0.9587, 0.7944, 0.7354], ["N", 0.2946, 0.8446, 0.6808], ["Ta", 0.0401, 0.6632, 0.8398], ["O", 0.0139, 0.3564, 0.9163], ["O", 0.0596, 0.5327, 0.8612], ["O", 0.1853, 0.1818, 0.9121], ["O", 0.8582, 0.1975, 0.6326], ["O", 0.133, 0.629, 0.8111], ["Y", 0.3041, 0.8352, 0.9304], ["Ta", 0.9827, 0.1656, 0.6541], ["Ta", 0.7944, 0.6596, 0.7142], ["O", 0.8502, 0.1967, 0.9588], ["O", 0.9674, 0.319, 0.7574], ["Ta", 0.4993, 0.7436, 0.7335], ["O", 0.1634, 0.9918, 0.6817], ["O", 0.8422, 0.1044, 0.89], ["O", 0.0609, 0.0905, 0.742], ["O", 0.7301, 0.5195, 0.6817], ["O", 0.3131, 0.0164, 0.7344], ["O", 0.7351, 0.5028, 0.7371], ["Ta", 0.3551, 0.0105, 0.6572], ["O", 0.2919, 0.2452, 0.7906], ["Y", 0.6732, 0.5185, 0.9281], ["Y", 0.7563, 0.8708, 0.8197], ["Ta", 0.3544, 0.7165, 0.6746], ["N", 0.4863, 0.498, 0.9587], ["Y", 0.5416, 0.3463, 0.6621], ["O", 0.266, 0.4739, 0.8021], ["O", 0.9209, 0.923, 0.9146], ["O", 0.0143, 0.003, 0.9642], ["O", 0.1725, 0.8841, 0.6324], ["O", 0.4277, 0.052, 0.9106], ["O", 0.7067, 0.2101, 0.7706], ["O", 0.0799, 0.9562, 0.7922], ["N", 0.542, 0.7875, 0.689], ["Ta", 0.0029, 0.8501, 0.943], ["Ta", 0.8529, 0.1962, 0.7888], ["O", 0.3455, 0.1781, 0.962], ["Y", 0.1628, 0.7887, 0.7207], ["Ta", 0.8789, 0.5516, 0.6527], ["Ta", 0.5283, 0.6434, 0.8634], ["O", 0.9915, 0.5152, 0.9635], ["O", 0.8119, 0.0551, 0.6803], ["Ta", 0.1764, 0.4891, 0.8923], ["O", 0.4808, 0.3201, 0.9175], ["N", 0.3342, 0.6821, 0.9622], ["Ta", 0.8756, 0.3803, 0.9389], ["O", 0.6613, 0.7038, 0.7249], ["O", 0.481, 0.8009, 0.9135], ["O", 0.0069, 0.5355, 0.7277], ["N", 0.3103, 0.6726, 0.7225], ["O", 0.1527, 0.8462, 0.9643], ["N", 0.6784, 0.3194, 0.9563], ["N", 0.913, 0.3408, 0.8173], ["Ta", 0.274, 0.3893, 0.6622], ["O", 0.3328, 0.5754, 0.8614], ["O", 0.4718, 0.1428, 0.6852], ["Y", 0.1385, 0.4298, 0.7231], ["Ta", 0.3264, 0.3374, 0.9355], ["O", 0.6493, 0.8093, 0.9566], ["Ta", 0.7151, 0.8719, 0.6693], ["Y", 0.993, 0.1515, 0.9325], ["O", 0.9955, 0.6952, 0.6818], ["Ta", 0.1487, 0.1224, 0.8152], ["O", 0.0078, 0.5144, 0.6345], ["O", 0.1301, 0.8394, 0.8532], ["O", 0.8017, 0.7479, 0.7863], ["O", 0.8327, 0.4727, 0.9118], ["O", 0.4812, 0.6401, 0.7676], ["O", 0.8401, 0.8087, 0.6809], ["Ta", 0.491, 0.1701, 0.941], ["O", 0.5547, 0.4466, 0.7871], ["O", 0.384, 0.3489, 0.6886], ["N", 0.8842, 0.6957, 0.6317], ["O", 0.849, 0.6096, 0.8342], ["Ta", 0.1055, 0.4355, 0.8261], ["O", 0.8478, 0.6842, 0.9585], ["O", 0.8383, 0.4986, 0.7829], ["Ta", 0.3799, 0.4416, 0.7779], ["O", 0.1726, 0.3016, 0.9619], ["O", 0.4503, 0.4632, 0.637], ["O", 0.6676, 0.8422, 0.632]]}, "structure_after_r2scan": {"lattice_angstrom": [[9.567, 5.524, 0.0], [-9.567, 5.524, 0.0], [0.0, 0.0, 47.156]], "sites_fractional": [["Ga", 0.0032, 0.5007, 0.5951], ["Ga", 0.1665, 0.837, 0.5931], ["Ga", 0.9979, 0.001, 0.5954], ["Ga", 0.1639, 0.3301, 0.5935], ["Ga", 0.3353, 0.6687, 0.5965], ["Ga", 0.3356, 0.1657, 0.5961], ["Ga", 0.4907, 0.494, 0.5987], ["Ga", 0.6665, 0.8331, 0.5938], ["Ga", 0.4997, 0.9991, 0.5942], ["Ga", 0.6729, 0.3397, 0.5947], ["Ga", 0.8365, 0.6689, 0.593], ["Ga", 0.8339, 0.1715, 0.5942], ["N", 0.1695, 0.6698, 0.5823], ["N", 0.3349, 0.0014, 0.5806], ["N", 0.1686, 0.1633, 0.5814], ["N", 0.332, 0.5006, 0.5822], ["N", 0.5001, 0.8329, 0.5812], ["N", 0.5014, 0.3352, 0.5828], ["N", 0.6617, 0.6608, 0.5829], ["N", 0.8325, 0.002, 0.5812], ["N", 0.6656, 0.1688, 0.5818], ["N", 0.8381, 0.5025, 0.5802], ["N", 0.0008, 0.8382, 0.5801], ["N", 0.0009, 0.3359, 0.5803], ["Ga", 0.1672, 0.6667, 0.5404], ["Ga", 0.3338, 0.0009, 0.5397], ["Ga", 0.1671, 0.1655, 0.5401], ["Ga", 0.3338, 0.5005, 0.5406], ["Ga", 0.4995, 0.8331, 0.54], ["Ga", 0.5, 0.334, 0.5408], ["Ga", 0.665, 0.6647, 0.5406], ["Ga", 0.8336, 0.0004, 0.5399], ["Ga", 0.6665, 0.1671, 0.5401], ["Ga", 0.8342, 0.5, 0.5395], ["Ga", 0.0003, 0.8346, 0.5393], ["Ga", 0.0002, 0.3339, 0.5395], ["N", 0.0, 0.5, 0.5263], ["N", 0.1667, 0.8333, 0.5263], ["N", 0.0, 0.0, 0.5263], ["N", 0.1667, 0.3333, 0.5263], ["N", 0.3333, 0.6667, 0.5263], ["N", 0.3333, 0.1667, 0.5263], ["N", 0.5, 0.5, 0.5263], ["N", 0.6667, 0.8333, 0.5263], ["N", 0.5, 0.0, 0.5263], ["N", 0.6667, 0.3333, 0.5263], ["N", 0.8333, 0.6667, 0.5263], ["N", 0.8333, 0.1667, 0.5263], ["Ga", 0.0, 0.5, 0.4848], ["Ga", 0.1667, 0.8333, 0.4848], ["Ga", 0.0, 0.0, 0.4848], ["Ga", 0.1667, 0.3333, 0.4848], ["Ga", 0.3333, 0.6667, 0.4848], ["Ga", 0.3333, 0.1667, 0.4848], ["Ga", 0.5, 0.5, 0.4848], ["Ga", 0.6667, 0.8333, 0.4848], ["Ga", 0.5, 0.0, 0.4848], ["Ga", 0.6667, 0.3333, 0.4848], ["Ga", 0.8333, 0.6667, 0.4848], ["Ga", 0.8333, 0.1667, 0.4848], ["N", 0.1667, 0.6667, 0.4713], ["N", 0.3333, 1.0, 0.4713], ["N", 0.1667, 0.1667, 0.4713], ["N", 0.3333, 0.5, 0.4713], ["N", 0.5, 0.8333, 0.4713], ["N", 0.5, 0.3333, 0.4713], ["N", 0.6667, 0.6667, 0.4713], ["N", 0.8333, 1.0, 0.4713], ["N", 0.6667, 0.1667, 0.4713], ["N", 0.8333, 0.5, 0.4713], ["N", 0.0, 0.8333, 0.4713], ["N", 1.0, 0.3333, 0.4713], ["Ga", 0.1667, 0.6667, 0.4298], ["Ga", 0.3333, 1.0, 0.4298], ["Ga", 0.1667, 0.1667, 0.4298], ["Ga", 0.3333, 0.5, 0.4298], ["Ga", 0.5, 0.8333, 0.4298], ["Ga", 0.5, 0.3333, 0.4298], ["Ga", 0.6667, 0.6667, 0.4298], ["Ga", 0.8333, 1.0, 0.4298], ["Ga", 0.6667, 0.1667, 0.4298], ["Ga", 0.8333, 0.5, 0.4298], ["Ga", 0.0, 0.8333, 0.4298], ["Ga", 1.0, 0.3333, 0.4298], ["N", 0.0, 0.5, 0.4162], ["N", 0.1667, 0.8333, 0.4162], ["N", 0.0, 0.0, 0.4162], ["N", 0.1667, 0.3333, 0.4162], ["N", 0.3333, 0.6667, 0.4162], ["N", 0.3333, 0.1667, 0.4162], ["N", 0.5, 0.5, 0.4162], ["N", 0.6667, 0.8333, 0.4162], ["N", 0.5, 0.0, 0.4162], ["N", 0.6667, 0.3333, 0.4162], ["N", 0.8333, 0.6667, 0.4162], ["N", 0.8333, 0.1667, 0.4162], ["Ga", 0.0, 0.5, 0.3747], ["Ga", 0.1667, 0.8333, 0.3747], ["Ga", 0.0, 0.0, 0.3747], ["Ga", 0.1667, 0.3333, 0.3747], ["Ga", 0.3333, 0.6667, 0.3747], ["Ga", 0.3333, 0.1667, 0.3747], ["Ga", 0.5, 0.5, 0.3747], ["Ga", 0.6667, 0.8333, 0.3747], ["Ga", 0.5, 0.0, 0.3747], ["Ga", 0.6667, 0.3333, 0.3747], ["Ga", 0.8333, 0.6667, 0.3747], ["Ga", 0.8333, 0.1667, 0.3747], ["N", 0.1667, 0.6667, 0.3611], ["N", 0.3333, 1.0, 0.3611], ["N", 0.1667, 0.1667, 0.3611], ["N", 0.3333, 0.5, 0.3611], ["N", 0.5, 0.8333, 0.3611], ["N", 0.5, 0.3333, 0.3611], ["N", 0.6667, 0.6667, 0.3611], ["N", 0.8333, 1.0, 0.3611], ["N", 0.6667, 0.1667, 0.3611], ["N", 0.8333, 0.5, 0.3611], ["N", 0.0, 0.8333, 0.3611], ["N", 1.0, 0.3333, 0.3611], ["H", 0.3333, 1.0, 0.3395], ["H", 0.1667, 0.1667, 0.3395], ["H", 0.3333, 0.5, 0.3395], ["H", 0.5, 0.8333, 0.3395], ["H", 0.6667, 0.6667, 0.3395], ["H", 0.6667, 0.1667, 0.3395], ["H", 0.8333, 0.5, 0.3395], ["H", 0.0, 0.8333, 0.3395], ["H", 1.0, 0.3333, 0.3395], ["Ga", 0.0021, 0.5028, 0.0023], ["Ga", 0.1666, 0.8335, 0.0024], ["Ga", 0.0018, 0.0011, 0.003], ["Ga", 0.1687, 0.3322, 0.9999], ["Ga", 0.3311, 0.6661, 0.0005], ["Ga", 0.3329, 0.1655, 0.0017], ["Ga", 0.4979, 0.4979, 0.9982], ["Ga", 0.6634, 0.8298, 0.9963], ["Ga", 0.4979, 0.9978, 0.0012], ["Ga", 0.6676, 0.3301, 0.9978], ["Ga", 0.8324, 0.6659, 0.9997], ["Ga", 0.8331, 0.1684, 0.9983], ["N", 0.1664, 0.6677, 0.015], ["N", 0.3323, 0.9999, 0.015], ["N", 0.1683, 0.1669, 0.0149], ["N", 0.3326, 0.4984, 0.0138], ["N", 0.5025, 0.8336, 0.0135], ["N", 0.503, 0.3334, 0.013], ["N", 0.6662, 0.6664, 0.0122], ["N", 0.8301, 0.999, 0.0117], ["N", 0.6678, 0.1659, 0.0133], ["N", 0.8305, 0.4989, 0.0131], ["N", 0.9965, 0.8306, 0.0145], ["N", 0.0013, 0.3329, 0.0131], ["Ga", 0.1672, 0.6668, 0.0558], ["Ga", 0.3335, 0.0003, 0.0557], ["Ga", 0.1675, 0.1674, 0.0557], ["Ga", 0.3334, 0.4996, 0.0548], ["Ga", 0.501, 0.8334, 0.0546], ["Ga", 0.5014, 0.3343, 0.0545], ["Ga", 0.6662, 0.6669, 0.054], ["Ga", 0.8311, 0.9994, 0.0541], ["Ga", 0.6671, 0.1671, 0.0546], ["Ga", 0.8319, 0.4996, 0.0548], ["Ga", 0.999, 0.8322, 0.0556], ["Ga", 0.0003, 0.3326, 0.0548], ["N", 0.0, 0.5, 0.0686], ["N", 0.1667, 0.8333, 0.0686], ["N", 0.0, 0.0, 0.0686], ["N", 0.1667, 0.3333, 0.0686], ["N", 0.3333, 0.6667, 0.0686], ["N", 0.3333, 0.1667, 0.0686], ["N", 0.5, 0.5, 0.0686], ["N", 0.6667, 0.8333, 0.0686], ["N", 0.5, 0.0, 0.0686], ["N", 0.6667, 0.3333, 0.0686], ["N", 0.8333, 0.6667, 0.0686], ["N", 0.8333, 0.1667, 0.0686], ["Ga", 0.0, 0.5, 0.1102], ["Ga", 0.1667, 0.8333, 0.1102], ["Ga", 0.0, 0.0, 0.1102], ["Ga", 0.1667, 0.3333, 0.1102], ["Ga", 0.3333, 0.6667, 0.1102], ["Ga", 0.3333, 0.1667, 0.1102], ["Ga", 0.5, 0.5, 0.1102], ["Ga", 0.6667, 0.8333, 0.1102], ["Ga", 0.5, 0.0, 0.1102], ["Ga", 0.6667, 0.3333, 0.1102], ["Ga", 0.8333, 0.6667, 0.1102], ["Ga", 0.8333, 0.1667, 0.1102], ["N", 0.1667, 0.6667, 0.1237], ["N", 0.3333, 1.0, 0.1237], ["N", 0.1667, 0.1667, 0.1237], ["N", 0.3333, 0.5, 0.1237], ["N", 0.5, 0.8333, 0.1237], ["N", 0.5, 0.3333, 0.1237], ["N", 0.6667, 0.6667, 0.1237], ["N", 0.8333, 1.0, 0.1237], ["N", 0.6667, 0.1667, 0.1237], ["N", 0.8333, 0.5, 0.1237], ["N", 0.0, 0.8333, 0.1237], ["N", 1.0, 0.3333, 0.1237], ["Ga", 0.1667, 0.6667, 0.1652], ["Ga", 0.3333, 1.0, 0.1652], ["Ga", 0.1667, 0.1667, 0.1652], ["Ga", 0.3333, 0.5, 0.1652], ["Ga", 0.5, 0.8333, 0.1652], ["Ga", 0.5, 0.3333, 0.1652], ["Ga", 0.6667, 0.6667, 0.1652], ["Ga", 0.8333, 1.0, 0.1652], ["Ga", 0.6667, 0.1667, 0.1652], ["Ga", 0.8333, 0.5, 0.1652], ["Ga", 0.0, 0.8333, 0.1652], ["Ga", 1.0, 0.3333, 0.1652], ["N", 0.0, 0.5, 0.1788], ["N", 0.1667, 0.8333, 0.1788], ["N", 0.0, 0.0, 0.1788], ["N", 0.1667, 0.3333, 0.1788], ["N", 0.3333, 0.6667, 0.1788], ["N", 0.3333, 0.1667, 0.1788], ["N", 0.5, 0.5, 0.1788], ["N", 0.6667, 0.8333, 0.1788], ["N", 0.5, 0.0, 0.1788], ["N", 0.6667, 0.3333, 0.1788], ["N", 0.8333, 0.6667, 0.1788], ["N", 0.8333, 0.1667, 0.1788], ["Ga", 0.0, 0.5, 0.2203], ["Ga", 0.1667, 0.8333, 0.2203], ["Ga", 0.0, 0.0, 0.2203], ["Ga", 0.1667, 0.3333, 0.2203], ["Ga", 0.3333, 0.6667, 0.2203], ["Ga", 0.3333, 0.1667, 0.2203], ["Ga", 0.5, 0.5, 0.2203], ["Ga", 0.6667, 0.8333, 0.2203], ["Ga", 0.5, 0.0, 0.2203], ["Ga", 0.6667, 0.3333, 0.2203], ["Ga", 0.8333, 0.6667, 0.2203], ["Ga", 0.8333, 0.1667, 0.2203], ["N", 0.1667, 0.6667, 0.2339], ["N", 0.3333, 1.0, 0.2339], ["N", 0.1667, 0.1667, 0.2339], ["N", 0.3333, 0.5, 0.2339], ["N", 0.5, 0.8333, 0.2339], ["N", 0.5, 0.3333, 0.2339], ["N", 0.6667, 0.6667, 0.2339], ["N", 0.8333, 1.0, 0.2339], ["N", 0.6667, 0.1667, 0.2339], ["N", 0.8333, 0.5, 0.2339], ["N", 0.0, 0.8333, 0.2339], ["N", 1.0, 0.3333, 0.2339], ["H", 0.3333, 1.0, 0.2555], ["H", 0.1667, 0.1667, 0.2555], ["H", 0.3333, 0.5, 0.2555], ["H", 0.5, 0.8333, 0.2555], ["H", 0.6667, 0.6667, 0.2555], ["H", 0.6667, 0.1667, 0.2555], ["H", 0.8333, 0.5, 0.2555], ["H", 0.0, 0.8333, 0.2555], ["H", 1.0, 0.3333, 0.2555], ["Y", 0.5273, 0.0816, 0.731], ["O", 0.6002, 0.6006, 0.833], ["O", 0.0321, 0.2103, 0.807], ["O", 0.2654, 0.355, 0.7408], ["Ta", 0.8196, 0.3896, 0.7473], ["Ta", 0.705, 0.5408, 0.8025], ["N", 0.6142, 0.6403, 0.8993], ["O", 0.4727, 0.0096, 0.963], ["Y", 0.2137, 0.1404, 0.7184], ["N", 0.9731, 0.9895, 0.637], ["O", 0.1804, 0.6375, 0.9058], ["N", 0.1363, 0.2871, 0.632], ["O", 0.3611, 0.1603, 0.6353], ["O", 0.7172, 0.2727, 0.7182], ["Ta", 0.9018, 0.1484, 0.8529], ["O", 0.2355, 0.1171, 0.8409], ["O", 0.2127, 0.4987, 0.6784], ["O", 0.543, 0.9031, 0.7441], ["O", 0.7065, 0.3846, 0.6333], ["Ta", 0.458, 0.6528, 0.9402], ["O", 0.6174, 0.8227, 0.8595], ["O", 0.805, 0.9819, 0.7784], ["N", 0.9511, 0.0039, 0.8455], ["N", 0.0847, 0.3147, 0.86], ["Y", 0.1164, 0.9979, 0.8778], ["N", 0.3205, 0.4795, 0.9144], ["N", 0.0919, 0.2338, 0.687], ["Ta", 0.0177, 0.8599, 0.6562], ["O", 0.4756, 0.9844, 0.633], ["Ta", 0.9015, 0.8899, 0.7573], ["Y", 0.7013, 0.8781, 0.9046], ["O", 0.1181, 0.8583, 0.9118], ["O", 0.3492, 0.6733, 0.6356], ["O", 0.7434, 0.0506, 0.825], ["N", 0.9681, 0.7755, 0.7371], ["N", 0.3013, 0.834, 0.681], ["Ta", 0.0209, 0.6439, 0.8389], ["O", 0.0135, 0.3506, 0.9161], ["O", 0.0507, 0.5205, 0.8606], ["O", 0.1855, 0.1766, 0.9115], ["O", 0.8482, 0.1906, 0.6327], ["O", 0.1056, 0.6025, 0.8093], ["Y", 0.3044, 0.8305, 0.9291], ["Ta", 0.9693, 0.1527, 0.6539], ["Ta", 0.8109, 0.659, 0.7147], ["O", 0.851, 0.1927, 0.9587], ["O", 0.9453, 0.3053, 0.759], ["Ta", 0.4903, 0.7255, 0.7332], ["O", 0.1657, 0.9814, 0.6815], ["O", 0.8323, 0.1005, 0.8902], ["O", 0.0089, 0.0501, 0.738], ["O", 0.7252, 0.5154, 0.6816], ["O", 0.3047, 0.0065, 0.7339], ["O", 0.7232, 0.5001, 0.7372], ["Ta", 0.3539, 1.0, 0.6577], ["O", 0.2546, 0.2062, 0.7843], ["Y", 0.6745, 0.5139, 0.9277], ["Y", 0.7502, 0.8557, 0.8208], ["Ta", 0.3486, 0.696, 0.6751], ["N", 0.4861, 0.495, 0.9582], ["Y", 0.5363, 0.3348, 0.6643], ["O", 0.2522, 0.4547, 0.8008], ["O", 0.921, 0.9208, 0.9141], ["O", 0.0162, 0.0003, 0.9638], ["O", 0.1703, 0.8747, 0.6323], ["O", 0.4343, 0.0488, 0.9103], ["O", 0.6844, 0.1881, 0.7708], ["O", 0.0217, 0.9257, 0.7908], ["N", 0.535, 0.7439, 0.69], ["Ta", 0.0052, 0.8484, 0.9424], ["Ta", 0.8266, 0.1703, 0.7894], ["O", 0.3462, 0.1752, 0.9618], ["Y", 0.1673, 0.7811, 0.7212], ["Ta", 0.8717, 0.5424, 0.6529], ["Ta", 0.5178, 0.6308, 0.8654], ["O", 0.9908, 0.5111, 0.9633], ["O", 0.7919, 0.0365, 0.6793], ["Ta", 0.1729, 0.483, 0.8913], ["O", 0.4811, 0.3156, 0.9173], ["N", 0.333, 0.6774, 0.9616], ["Ta", 0.8767, 0.3755, 0.9388], ["O", 0.7252, 0.7609, 0.731], ["O", 0.4781, 0.7917, 0.9124], ["O", 0.9879, 0.5187, 0.7284], ["N", 0.3013, 0.6562, 0.7223], ["O", 0.1527, 0.8414, 0.9637], ["N", 0.6788, 0.316, 0.9564], ["N", 0.8912, 0.3103, 0.8206], ["Ta", 0.2612, 0.3683, 0.6632], ["O", 0.3232, 0.5672, 0.8608], ["O", 0.4789, 0.1301, 0.6842], ["Y", 0.1163, 0.4126, 0.7233], ["Ta", 0.3252, 0.3315, 0.9346], ["O", 0.6457, 0.8052, 0.9566], ["Ta", 0.7092, 0.8527, 0.6699], ["Y", 0.9919, 0.1466, 0.9317], ["O", 0.9893, 0.6858, 0.6824], ["Ta", 0.1165, 0.0942, 0.8122], ["O", 0.9999, 0.5042, 0.6344], ["O", 0.1086, 0.8216, 0.8516], ["O", 0.7652, 0.7136, 0.7867], ["O", 0.832, 0.4652, 0.9115], ["O", 0.473, 0.6012, 0.7625], ["O", 0.8452, 0.8057, 0.6813], ["Ta", 0.4921, 0.1662, 0.9408], ["O", 0.5211, 0.4109, 0.7903], ["O", 0.3627, 0.3153, 0.689], ["N", 0.8822, 0.6889, 0.6319], ["O", 0.8286, 0.5855, 0.8351], ["Ta", 0.0874, 0.4169, 0.8253], ["O", 0.8488, 0.6826, 0.9581], ["O", 0.802, 0.4649, 0.7846], ["Ta", 0.3534, 0.4073, 0.7769], ["O", 0.1731, 0.298, 0.9614], ["O", 0.4406, 0.4502, 0.6382], ["O", 0.6606, 0.8251, 0.6327]]}, "definitions": "The barrier for holes is the channel's valence edge less the insulator's, and that for electrons is the insulator's conduction edge less the channel's. By our own rule, the glass's valence edge passes over one filled level for every 20 anions, which in oxides usually puts it 0.2 to 0.7 eV under the highest, and with nitrogen can put it further. Its conduction edge passes over up to as many empty levels that are spread over fewer than ten atoms.", "run_times": ["r²SCAN and HSE06 on the channel's crystal (4 atoms): 11 s on 16 vCPUs (Intel Xeon).", "melt, quench and vibrations of the glass with PET-MAD, 6 runs (99 atoms): 1,079 to 2,086 s each on 4 vCPUs (AMD EPYC, Intel Xeon).", "r²SCAN relaxation of the glass in the DFT code, 6 runs (99 atoms): 281 to 701 s each on 16 vCPUs (Intel Xeon).", "levels of the glass in the DFT code, once with HSE06 and twice with dielectric-dependent PBE0, 6 runs (99 atoms): 292 to 492 s each on 16 vCPUs (Intel Xeon).", "melt and quench of the insulator on the channel with PET-MAD, 10 runs (284 atoms): 744 to 3,537 s each on 16 vCPUs (AMD EPYC, Intel Xeon).", "r²SCAN relaxation of the stack in the DFT code, 10 runs (374 atoms): 441 to 2,018 s each on 16 vCPUs (Intel Xeon)."]}